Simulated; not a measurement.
{"formula": "EuNb6Cl18", "space_group": "R-3", "property": "Mössbauer parameters", "of": {"nucleus": "151Eu"}, "method": {"name": "r²SCAN+rVV10", "program": "dft", "known_error": "In our tests its isomer shifts missed 26 measured ones by 1.3 mm/s on average, of a range of 14."}, "notes": ["The parameters are for atoms at rest. Velocities are for the γ ray of 21.54 keV.", "The isomer shift is against EuF₃, from the density at the nucleus by a straight line that is fitted to the measured shifts of 26 sites. It spreads the shifts of Eu(II) about half as widely again as they are measured. For Eu(III) it has held only in oxides and a fluoride. Beside Cl and Br, r²SCAN left that ion partly divalent, and its shift 4 mm/s too low. We haven't compared this nucleus's calculated couplings with measured ones.", "Spin–orbit coupling is left out, which can move the gradients at and beside Eu. In our tests it moved some heavy elements' by next to nothing, and Bi's in Bi₂Se₃ by over half.", "In a metal, Eu that is really trivalent or of intermediate valence can come out too nearly divalent, with a shift that is several mm/s too low.", "The remaining notes are on the crystal's structure and ground state.", "r²SCAN can make the volume of a compound of divalent Eu 5% too small."], "caution": "Some of these results are doubtful; see the notes after them.", "structure": {"cell": {"a": 9.269, "c": 25.642}, "sites": [["Eu", "3a", 0, 0, 0], ["Nb", "18f", 0.0343, 0.2004, 0.5476], ["Cl", "18f", 0.0416, 0.2646, 0.9379], ["Cl", "18f", 0.0392, 0.2294, 0.3911], ["Cl", "18f", 0.0651, 0.247, 0.1668]], "relaxed_in": "r²SCAN+rVV10", "starting_structure": "a guess, made by putting other elements into another crystal's structure, and relaxing or resizing it with learned potentials"}, "values": {"sites": {"Eu": {"isomer_shift_mm_per_s": -7.6, "quadrupole_coupling_mm_per_s": null}}}, "ground_state": {"method": "r²SCAN+rVV10", "program": "dft", "energy_above_hull_meV_per_atom": 33, "magnetic_order": "ferrimagnetic", "kind_of_order_is_decided_in_this_method": false}, "notes_on_the_results": {"notes": ["At Eu the quadrupole coupling comes out as 1.28 mm/s in size. That isn't given as a value, since a coarser mesh of k-points changes it by 1.19 mm/s.", "No hyperfine field is given, since in our tests at Eu and Gd its contact part was 3 to 8 times the whole measured field.", "The remaining notes are on the crystal's structure and ground state.", "The magnetic order is undecided, since the lowest states are too close to rank with confidence.", "A non-collinear magnetic order, of which none was calculated, is likely to be lower.", "The ground state's Fermi level lies less than 0.1 eV above a gap of about 0.4 eV, with 2 electrons between them for every 50 atoms, and about 0.2 eV below a gap of about 0.8 eV, with 4 holes between them for every 50 atoms. r²SCAN puts europium's filled 4f states too high, which often closes a gap, and then makes its magnetic order unreliable. In that functional the crystal's electrons nearly fill whole bands, so the real one may well be a semiconductor.", "r²SCAN+rVV10 can choose the wrong magnetic order in a metal."]}, "run_times": {"this_property": ["r²SCAN+rVV10 single point with electric field gradients, with its SCF unconverged, 2 runs (50 atoms, spin-polarised): 45 min (48 k-points) and 47 min (90 k-points) on 16 vCPUs (Intel Xeon).", "r²SCAN+rVV10 single point with electric field gradients, 2 runs (50 atoms, spin-polarised): 76 min (48 k-points) and 2.0 h (90 k-points) on 32 vCPUs (Intel Xeon).", "Together these used 129 vCPU-hours."]}}